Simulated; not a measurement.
{"material": "amorphous Hf₀.₇Ga₀.₃O₁.₈₅ on In₂AsP", "family": "amorphous insulators on silicon, germanium and other cubic channels", "design": {"channel": "In2AsP", "host": "Hf", "guest": "Ga", "share": 0.3, "nitrogen": 0}, "what": "one periodic stack of amorphous Hf₀.₇Ga₀.₃O₁.₈₅ and In₂AsP(001), with two interfaces", "formula": "Ga16Hf37In48As20O110P20", "method": "A stack is periodic, with two abrupt interfaces on In₂AsP(001), and has no native oxide, interlayer, hydrogen or fixed charge. Both of the channel's faces end in In. The insulator has just enough extra anions to take the electrons of the faces' cut bonds. The channel is an unstrained, ordered cell of eight atoms, and not a random alloy. The insulator was melted and quenched between the faces by the learned potential PET-MAD, with every mass set to 25 u, under restraints that keep the channel whole, its back bonds free of anions, the anions apart and the film unpolarised. Then r²SCAN relaxed it for up to about eight steps at one k-point, with the channel's inner planes held, and lined up the two sides by the potentials at their atoms. The insulator's edges are medians over 6 cells of the glass alone, which PET-MAD quenched and r²SCAN relaxed. They are from PBE0 with 1/ε∞ of exact exchange, in one snapshot of PET-MAD's zero-point and 300 K vibrations. The channel's edges are HSE06's at r²SCAN's lattice, with the valence edge raised as spin–orbit coupling raises r²SCAN's. The code is our DFT code, but for the channel's lattice and spin–orbit shift and the glass's ε∞, which are VASP's.", "check_against_measurements": {"summary": "This method failed its check, against internal photoemission from one group on 12 channels and photoemission from seven groups on silicon. Between channels, a change in the insulator's conduction edge over the channel's valence edge was 0.68 eV off (root mean square), where 0.5 was allowed and predicting no change gives 0.70. A change of insulator was 0.69 eV off for electrons, against 0.64, and 0.87 for holes, against 0.92. Without silica, both were about twice as far off as predicting no change. Against internal photoemission, the conduction edges of insulators other than silica lay 0.5 eV too low on silicon, on average, and 0.5 eV too high on germanium. Barriers for holes were 0.7 eV too high on average, and Al₂O₃'s and HfO₂'s on silicon 0.9 to 2.3 eV too high. Nine of the alloy channels weren't compared, SiGe among them. The channel's gap, which the barrier for electrons subtracts, is unchecked, as are the density, the permittivity and the bonds.", "properties": {}}, "caveats": ["The potential feels no long-range field, and it sets where the ions near the interface end up, and so the interface's dipole. Melting eight pairs again in r²SCAN moved their mean barriers by up to 0.7 eV, and the standard errors leave that out.", "A stack has a gap if r²SCAN gives it over 0.3 eV at its one k-point. The others are averaged in, and the mean is unsound if they are the majority.", "By our own rule, a cell is partly crystallised if its cations' strongest Bragg peak is over half a perfect crystal's. Glassy ones have 0.15 to 0.4 of it, and some lie between.", "The hybrid's gaps of these glasses can miss those of real films by about 2 eV either way. Silica's is 9.9 eV against a measured 8.9 (Afanas'ev and Stesmans, 2000)."], "this_stack": {"electron_barrier_ev": 2.483, "hole_barrier_ev": 2.742, "r2scan_gap_at_one_k_point_ev": 1.461}, "mean_of_all_stacks": {"electron_barrier_ev": 2.627, "hole_barrier_ev": 2.598, "percent_with_a_gap": 100.0}, "partly_crystallised": false, "strongest_bragg_peak_of_the_cations": 0.257, "mean_atom_of_the_channel_faces": {"bonds_to_insulator_anions": 2.375, "bonds_to_insulator_cations": 0.25, "bonds_along_the_face": 0.0, "share_with_under_four_bonds": 0.0}, "largest_force_left_ev_angstrom": 0.133, "quench_ps": 13.8, "structure_from_learned_potential": {"lattice_angstrom": [[12.012, 0.0, 0.0], [0.0, 12.012, 0.0], [0.0, 0.0, 31.522]], "sites_fractional": [["In", 0.968, 0.9582, 0.4785], ["In", 0.2842, 0.2705, 0.4926], ["In", 0.9969, 0.4931, 0.4566], ["In", 0.2209, 0.7443, 0.4739], ["In", 0.4675, 0.9724, 0.4716], ["In", 0.7688, 0.2853, 0.4793], ["In", 0.4983, 0.5208, 0.4786], ["In", 0.7317, 0.7395, 0.465], ["P", 0.1417, 0.3595, 0.4315], ["As", 0.3723, 0.1366, 0.432], ["P", 0.1096, 0.8747, 0.4267], ["As", 0.3649, 0.63, 0.4287], ["P", 0.6206, 0.3823, 0.4329], ["As", 0.8723, 0.1253, 0.4356], ["P", 0.6147, 0.8802, 0.4263], ["As", 0.8611, 0.6226, 0.4179], ["In", 0.0064, 0.2431, 0.3838], ["In", 0.2427, 0.0035, 0.3832], ["In", 0.002, 0.7492, 0.3781], ["In", 0.245, 0.4954, 0.3816], ["In", 0.506, 0.2523, 0.3827], ["In", 0.7475, 0.0071, 0.3821], ["In", 0.4988, 0.7468, 0.3799], ["In", 0.7328, 0.4896, 0.3779], ["P", 0.125, 0.125, 0.3334], ["As", 0.375, 0.375, 0.3334], ["P", 0.125, 0.625, 0.3334], ["As", 0.375, 0.875, 0.3334], ["P", 0.625, 0.125, 0.3334], ["As", 0.875, 0.375, 0.3334], ["P", 0.625, 0.625, 0.3334], ["As", 0.875, 0.875, 0.3334], ["In", 0.004, 0.0, 0.2858], ["In", 0.246, 0.25, 0.2858], ["In", 0.004, 0.5, 0.2858], ["In", 0.246, 0.75, 0.2858], ["In", 0.504, 0.0, 0.2858], ["In", 0.746, 0.25, 0.2858], ["In", 0.504, 0.5, 0.2858], ["In", 0.746, 0.75, 0.2858], ["P", 0.125, 0.375, 0.2382], ["As", 0.375, 0.125, 0.2382], ["P", 0.125, 0.875, 0.2382], ["As", 0.375, 0.625, 0.2382], ["P", 0.625, 0.375, 0.2382], ["As", 0.875, 0.125, 0.2382], ["P", 0.625, 0.875, 0.2382], ["As", 0.875, 0.625, 0.2382], ["In", 0.004, 0.25, 0.1905], ["In", 0.246, 0.0, 0.1905], ["In", 0.004, 0.75, 0.1905], ["In", 0.246, 0.5, 0.1905], ["In", 0.504, 0.25, 0.1905], ["In", 0.746, 0.0, 0.1905], ["In", 0.504, 0.75, 0.1905], ["In", 0.746, 0.5, 0.1905], ["P", 0.125, 0.125, 0.1429], ["As", 0.375, 0.375, 0.1429], ["P", 0.125, 0.625, 0.1429], ["As", 0.375, 0.875, 0.1429], ["P", 0.625, 0.125, 0.1429], ["As", 0.875, 0.375, 0.1429], ["P", 0.625, 0.625, 0.1429], ["As", 0.875, 0.875, 0.1429], ["In", 0.0118, 0.9969, 0.0973], ["In", 0.2426, 0.2585, 0.0937], ["In", 0.0028, 0.5041, 0.0925], ["In", 0.2578, 0.7403, 0.0939], ["In", 0.5109, 0.9936, 0.0959], ["In", 0.7502, 0.247, 0.0961], ["In", 0.5103, 0.4949, 0.0921], ["In", 0.7522, 0.7438, 0.0943], ["P", 0.1178, 0.3759, 0.0415], ["As", 0.3951, 0.1381, 0.0502], ["P", 0.1467, 0.8872, 0.0514], ["As", 0.3835, 0.6174, 0.0424], ["P", 0.6458, 0.3761, 0.0456], ["As", 0.8923, 0.1302, 0.0524], ["P", 0.6311, 0.8695, 0.0472], ["As", 0.8946, 0.6444, 0.0418], ["In", 0.9792, 0.2587, 0.9926], ["In", 0.2485, 0.0327, 0.007], ["In", 0.0401, 0.7779, 0.9964], ["In", 0.2259, 0.5124, 0.9952], ["In", 0.5568, 0.2198, 0.0034], ["In", 0.7842, 0.9812, 0.0097], ["In", 0.5135, 0.7516, 0.995], ["In", 0.7679, 0.511, 0.9968], ["O", 0.0683, 0.6297, 0.4856], ["O", 0.0121, 0.8694, 0.6643], ["O", 0.6023, 0.6627, 0.4995], ["O", 0.8248, 0.4128, 0.5814], ["O", 0.0353, 0.075, 0.8985], ["Hf", 0.8077, 0.6117, 0.7158], ["O", 0.3847, 0.8344, 0.9559], ["O", 0.6874, 0.7022, 0.8686], ["O", 0.7906, 0.9965, 0.9195], ["O", 0.612, 0.5836, 0.9799], ["O", 0.5459, 0.9203, 0.8841], ["O", 0.4806, 0.5579, 0.7002], ["O", 0.7659, 0.6684, 0.5622], ["Hf", 0.6635, 0.3138, 0.5876], ["Hf", 0.007, 0.1582, 0.758], ["O", 0.8985, 0.7303, 0.8126], ["O", 0.9643, 0.7024, 0.7234], ["O", 0.6535, 0.8616, 0.5761], ["O", 0.5025, 0.366, 0.7505], ["Hf", 0.1113, 0.5146, 0.8771], ["O", 0.4493, 0.0579, 0.7867], ["Ga", 0.0822, 0.1242, 0.556], ["O", 0.2589, 0.9316, 0.7983], ["O", 0.0407, 0.31, 0.8017], ["Hf", 0.7674, 0.2017, 0.8118], ["Ga", 0.7496, 0.9376, 0.6147], ["O", 0.5402, 0.188, 0.9376], ["O", 0.9056, 0.5273, 0.7589], ["O", 0.1583, 0.7547, 0.6232], ["Hf", 0.2671, 0.7231, 0.9268], ["Hf", 0.8485, 0.6399, 0.8677], ["Hf", 0.247, 0.5808, 0.7934], ["O", 0.9031, 0.0931, 0.8114], ["Hf", 0.4215, 0.4488, 0.5748], ["O", 0.0494, 0.9795, 0.5361], ["O", 0.182, 0.6786, 0.9801], ["Hf", 0.5776, 0.3958, 0.6886], ["O", 0.3543, 0.3475, 0.9384], ["O", 0.0473, 0.0727, 0.6114], ["O", 0.7447, 0.9332, 0.8369], ["O", 0.1026, 0.8425, 0.9336], ["Hf", 0.1533, 0.4134, 0.6189], ["O", 0.5756, 0.5952, 0.7984], ["Hf", 0.5147, 0.9636, 0.5915], ["O", 0.4504, 0.8113, 0.5759], ["Hf", 0.7048, 0.8597, 0.8955], ["Hf", 0.5838, 0.7002, 0.5626], ["O", 0.2867, 0.5373, 0.6071], ["Ga", 0.0819, 0.6258, 0.5432], ["O", 0.2296, 0.7009, 0.7112], ["O", 0.0462, 0.3596, 0.8899], ["O", 0.4383, 0.6126, 0.5574], ["Hf", 0.511, 0.188, 0.7499], ["O", 0.0056, 0.7468, 0.5656], ["Ga", 0.999, 0.6525, 0.7791], ["O", 0.4496, 0.0206, 0.5371], ["O", 0.4641, 0.7861, 0.7302], ["O", 0.6809, 0.736, 0.7108], ["O", 0.6906, 0.1154, 0.985], ["O", 0.8709, 0.2567, 0.8598], ["O", 0.4117, 0.0687, 0.865], ["O", 0.8455, 0.8406, 0.4992], ["O", 0.2353, 0.9032, 0.5797], ["Ga", 0.6001, 0.3512, 0.8678], ["O", 0.7052, 0.3266, 0.9088], ["O", 0.5799, 0.2441, 0.6439], ["O", 0.4133, 0.0709, 0.6282], ["O", 0.2835, 0.3227, 0.5915], ["O", 0.8037, 0.905, 0.7486], ["Hf", 0.3964, 0.2068, 0.9088], ["Hf", 0.2976, 0.8262, 0.7472], ["Hf", 0.5275, 0.7072, 0.6746], ["O", 0.5613, 0.0462, 0.7081], ["O", 0.8514, 0.5991, 0.657], ["Hf", 0.4019, 0.2473, 0.6305], ["Ga", 0.2897, 0.9868, 0.5358], ["O", 0.8767, 0.2222, 0.9396], ["O", 0.5267, 0.8785, 0.6561], ["O", 0.226, 0.5251, 0.9256], ["Ga", 0.1682, 0.1083, 0.9244], ["O", 0.1298, 0.1469, 0.9782], ["Hf", 0.6495, 0.8976, 0.7293], ["Hf", 0.0384, 0.2121, 0.8541], ["O", 0.931, 0.116, 0.6961], ["O", 0.0191, 0.2494, 0.5386], ["O", 0.6246, 0.7795, 0.9429], ["Hf", 0.3786, 0.4686, 0.8959], ["Hf", 0.8916, 0.9196, 0.8046], ["Ga", 0.4029, 0.9387, 0.9098], ["O", 0.2888, 0.8629, 0.8831], ["O", 0.377, 0.6905, 0.6485], ["O", 0.228, 0.1304, 0.5318], ["O", 0.4506, 0.3105, 0.8643], ["O", 0.3117, 0.9486, 0.7072], ["O", 0.4159, 0.6293, 0.9185], ["Hf", 0.3091, 0.723, 0.5893], ["O", 0.2714, 0.4819, 0.7429], ["Hf", 0.2939, 0.0983, 0.8165], ["Hf", 0.8669, 0.3884, 0.9066], ["O", 0.6904, 0.4916, 0.7276], ["Hf", 0.6985, 0.1416, 0.6693], ["O", 0.187, 0.681, 0.8691], ["O", 0.6571, 0.1407, 0.8619], ["Ga", 0.9221, 0.9543, 0.7021], ["Hf", 0.7273, 0.1567, 0.9245], ["Hf", 0.1694, 0.831, 0.8397], ["Hf", 0.7567, 0.5456, 0.6088], ["Ga", 0.9613, 0.1802, 0.6424], ["O", 0.8092, 0.2062, 0.6305], ["Ga", 0.6057, 0.4604, 0.7772], ["O", 0.281, 0.485, 0.8436], ["O", 0.3814, 0.4105, 0.5123], ["O", 0.8654, 0.4767, 0.8436], ["O", 0.1325, 0.2261, 0.7258], ["O", 0.0603, 0.4857, 0.5671], ["Hf", 0.0645, 0.8927, 0.5997], ["Hf", 0.2692, 0.3077, 0.7303], ["Hf", 0.6105, 0.6164, 0.918], ["O", 0.4004, 0.218, 0.6991], ["Hf", 0.0888, 0.7026, 0.6777], ["O", 0.9198, 0.9038, 0.9788], ["Hf", 0.9641, 0.9224, 0.9165], ["O", 0.881, 0.9024, 0.5915], ["O", 0.3373, 0.2291, 0.7807], ["O", 0.2238, 0.6849, 0.5372], ["O", 0.8662, 0.7933, 0.8987], ["O", 0.4909, 0.2868, 0.5771], ["Ga", 0.9198, 0.4056, 0.7943], ["O", 0.1292, 0.5466, 0.6627], ["O", 0.6508, 0.2487, 0.716], ["O", 0.4483, 0.4183, 0.6434], ["O", 0.8891, 0.4074, 0.4966], ["O", 0.6043, 0.4715, 0.5697], ["O", 0.3139, 0.0554, 0.9409], ["O", 0.6912, 0.4269, 0.6455], ["O", 0.1257, 0.1201, 0.8073], ["O", 0.6643, 0.3506, 0.8142], ["O", 0.7673, 0.9654, 0.6739], ["O", 0.8995, 0.4157, 0.97], ["O", 0.2602, 0.3723, 0.6702], ["Ga", 0.8603, 0.7859, 0.5532], ["O", 0.2243, 0.1871, 0.877], ["O", 0.9836, 0.5877, 0.9008], ["O", 0.6481, 0.0542, 0.6131], ["Ga", 0.4329, 0.9927, 0.6794], ["O", 0.0209, 0.8973, 0.8482], ["O", 0.6535, 0.105, 0.7807], ["Ga", 0.9477, 0.3771, 0.5504], ["O", 0.8609, 0.2749, 0.766], ["O", 0.0384, 0.3063, 0.6318], ["Hf", 0.3205, 0.5397, 0.6753], ["O", 0.5457, 0.4894, 0.884], ["O", 0.5834, 0.8651, 0.7883], ["O", 0.7079, 0.2402, 0.536], ["O", 0.3598, 0.7098, 0.7952], ["Ga", 0.5138, 0.723, 0.7836], ["O", 0.3169, 0.8936, 0.4898], ["O", 0.9995, 0.9776, 0.7539], ["O", 0.7676, 0.543, 0.9167], ["O", 0.6172, 0.6525, 0.6244], ["O", 0.1479, 0.7371, 0.785], ["Hf", 0.5712, 0.0137, 0.8292], ["O", 0.0852, 0.5453, 0.8107]]}, "structure_after_r2scan": {"lattice_angstrom": [[12.012, 0.0, 0.0], [0.0, 12.012, 0.0], [0.0, 0.0, 31.522]], "sites_fractional": [["In", 0.9626, 0.9482, 0.479], ["In", 0.2644, 0.2609, 0.4916], ["In", 0.987, 0.487, 0.4567], ["In", 0.2178, 0.7307, 0.4747], ["In", 0.4546, 0.9664, 0.4725], ["In", 0.7647, 0.2736, 0.4789], ["In", 0.5077, 0.501, 0.4857], ["In", 0.7212, 0.7375, 0.466], ["P", 0.1331, 0.3561, 0.4308], ["As", 0.3644, 0.133, 0.4323], ["P", 0.107, 0.8661, 0.4278], ["As", 0.371, 0.6162, 0.4335], ["P", 0.6186, 0.374, 0.4327], ["As", 0.871, 0.1172, 0.4357], ["P", 0.6064, 0.8789, 0.4268], ["As", 0.8538, 0.6213, 0.4194], ["In", 0.0014, 0.2392, 0.3834], ["In", 0.2377, 0.9983, 0.3838], ["In", 0.9971, 0.7444, 0.3786], ["In", 0.2449, 0.4944, 0.3832], ["In", 0.5008, 0.2475, 0.3828], ["In", 0.7435, 0.0027, 0.3824], ["In", 0.4922, 0.7398, 0.3814], ["In", 0.7292, 0.4865, 0.3783], ["P", 0.125, 0.125, 0.3334], ["As", 0.375, 0.375, 0.3334], ["P", 0.125, 0.625, 0.3334], ["As", 0.375, 0.875, 0.3334], ["P", 0.625, 0.125, 0.3334], ["As", 0.875, 0.375, 0.3334], ["P", 0.625, 0.625, 0.3334], ["As", 0.875, 0.875, 0.3334], ["In", 0.004, 0.0, 0.2858], ["In", 0.246, 0.25, 0.2858], ["In", 0.004, 0.5, 0.2858], ["In", 0.246, 0.75, 0.2858], ["In", 0.504, 0.0, 0.2858], ["In", 0.746, 0.25, 0.2858], ["In", 0.504, 0.5, 0.2858], ["In", 0.746, 0.75, 0.2858], ["P", 0.125, 0.375, 0.2382], ["As", 0.375, 0.125, 0.2382], ["P", 0.125, 0.875, 0.2382], ["As", 0.375, 0.625, 0.2382], ["P", 0.625, 0.375, 0.2382], ["As", 0.875, 0.125, 0.2382], ["P", 0.625, 0.875, 0.2382], ["As", 0.875, 0.625, 0.2382], ["In", 0.004, 0.25, 0.1905], ["In", 0.246, 0.0, 0.1905], ["In", 0.004, 0.75, 0.1905], ["In", 0.246, 0.5, 0.1905], ["In", 0.504, 0.25, 0.1905], ["In", 0.746, 0.0, 0.1905], ["In", 0.504, 0.75, 0.1905], ["In", 0.746, 0.5, 0.1905], ["P", 0.125, 0.125, 0.1429], ["As", 0.375, 0.375, 0.1429], ["P", 0.125, 0.625, 0.1429], ["As", 0.375, 0.875, 0.1429], ["P", 0.625, 0.125, 0.1429], ["As", 0.875, 0.375, 0.1429], ["P", 0.625, 0.625, 0.1429], ["As", 0.875, 0.875, 0.1429], ["In", 0.0124, 0.9962, 0.0972], ["In", 0.2425, 0.2572, 0.0937], ["In", 0.0029, 0.5028, 0.0922], ["In", 0.2584, 0.7387, 0.0942], ["In", 0.5096, 0.995, 0.096], ["In", 0.7502, 0.2464, 0.0958], ["In", 0.5113, 0.4937, 0.0922], ["In", 0.7518, 0.7436, 0.0942], ["P", 0.1163, 0.3718, 0.0418], ["As", 0.3935, 0.1377, 0.05], ["P", 0.1462, 0.884, 0.0517], ["As", 0.382, 0.6143, 0.0429], ["P", 0.646, 0.3759, 0.0449], ["As", 0.8906, 0.1274, 0.0526], ["P", 0.6287, 0.8692, 0.0477], ["As", 0.8918, 0.6414, 0.0416], ["In", 0.9766, 0.2541, 0.9929], ["In", 0.247, 0.0293, 0.0079], ["In", 0.0367, 0.7737, 0.9978], ["In", 0.2262, 0.5085, 0.9963], ["In", 0.555, 0.2189, 0.0035], ["In", 0.7817, 0.9789, 0.0098], ["In", 0.5107, 0.7491, 0.9965], ["In", 0.7658, 0.5102, 0.995], ["O", 0.0626, 0.6201, 0.4862], ["O", 0.001, 0.8583, 0.6666], ["O", 0.5912, 0.6635, 0.5004], ["O", 0.8036, 0.4117, 0.5801], ["O", 0.0329, 0.0703, 0.9002], ["Hf", 0.7975, 0.6056, 0.7189], ["O", 0.3811, 0.8318, 0.9567], ["O", 0.6823, 0.6966, 0.8704], ["O", 0.7867, 0.991, 0.9208], ["O", 0.6057, 0.5815, 0.9812], ["O", 0.5412, 0.9152, 0.8841], ["O", 0.4732, 0.5504, 0.6986], ["O", 0.755, 0.6626, 0.5626], ["Hf", 0.6294, 0.3213, 0.5809], ["Hf", 0.0058, 0.1467, 0.761], ["O", 0.894, 0.7221, 0.8151], ["O", 0.9571, 0.6952, 0.7267], ["O", 0.6384, 0.8572, 0.5763], ["O", 0.4962, 0.3635, 0.7501], ["Hf", 0.1075, 0.5127, 0.879], ["O", 0.4441, 0.0512, 0.7871], ["Ga", 0.0653, 0.1162, 0.5578], ["O", 0.2582, 0.9235, 0.8008], ["O", 0.0385, 0.3037, 0.8038], ["Hf", 0.7646, 0.1938, 0.8125], ["Ga", 0.7342, 0.9343, 0.6145], ["O", 0.5372, 0.1824, 0.9379], ["O", 0.8936, 0.5204, 0.7621], ["O", 0.1452, 0.747, 0.625], ["Hf", 0.2627, 0.7222, 0.9289], ["Hf", 0.8427, 0.634, 0.8706], ["Hf", 0.2437, 0.5741, 0.7941], ["O", 0.8927, 0.0811, 0.8105], ["Hf", 0.3856, 0.4429, 0.5717], ["O", 0.0331, 0.9709, 0.5384], ["O", 0.1798, 0.6747, 0.9818], ["Hf", 0.5645, 0.3892, 0.6855], ["O", 0.3542, 0.3442, 0.94], ["O", 0.0412, 0.0618, 0.6135], ["O", 0.7377, 0.9237, 0.8371], ["O", 0.0993, 0.838, 0.9353], ["Hf", 0.1319, 0.4078, 0.6218], ["O", 0.5985, 0.5963, 0.7912], ["Hf", 0.4986, 0.9614, 0.5913], ["O", 0.4355, 0.8098, 0.5751], ["Hf", 0.7003, 0.8547, 0.8964], ["Hf", 0.5678, 0.6987, 0.5628], ["O", 0.2633, 0.5316, 0.608], ["Ga", 0.0702, 0.618, 0.544], ["O", 0.2199, 0.6978, 0.7126], ["O", 0.044, 0.3563, 0.8922], ["O", 0.4213, 0.6099, 0.5624], ["Hf", 0.5042, 0.1828, 0.75], ["O", 0.9931, 0.7382, 0.5665], ["Ga", 0.992, 0.6429, 0.7814], ["O", 0.4317, 0.0192, 0.5376], ["O", 0.4578, 0.7787, 0.7293], ["O", 0.6731, 0.7303, 0.7092], ["O", 0.6869, 0.1124, 0.9856], ["O", 0.8704, 0.249, 0.8602], ["O", 0.4082, 0.0652, 0.8657], ["O", 0.8359, 0.8364, 0.5001], ["O", 0.2216, 0.8963, 0.5804], ["Ga", 0.5964, 0.351, 0.8666], ["O", 0.7002, 0.3213, 0.9076], ["O", 0.5633, 0.2455, 0.64], ["O", 0.3986, 0.0669, 0.6295], ["O", 0.258, 0.318, 0.5916], ["O", 0.803, 0.898, 0.7471], ["Hf", 0.3934, 0.2037, 0.9096], ["Hf", 0.293, 0.818, 0.7491], ["Hf", 0.517, 0.7007, 0.6735], ["O", 0.5474, 0.0402, 0.7084], ["O", 0.8466, 0.5903, 0.6605], ["Hf", 0.3802, 0.2449, 0.6309], ["Ga", 0.2737, 0.9802, 0.5358], ["O", 0.871, 0.2177, 0.9401], ["O", 0.5124, 0.873, 0.6551], ["O", 0.223, 0.5197, 0.927], ["Ga", 0.166, 0.1034, 0.9257], ["O", 0.1265, 0.1418, 0.9795], ["Hf", 0.6467, 0.8932, 0.726], ["Hf", 0.0393, 0.2102, 0.8567], ["O", 0.943, 0.096, 0.7008], ["O", 0.9956, 0.2395, 0.542], ["O", 0.6196, 0.7768, 0.9441], ["Hf", 0.3752, 0.4648, 0.897], ["Hf", 0.8865, 0.9087, 0.8059], ["Ga", 0.3991, 0.9359, 0.9103], ["O", 0.2822, 0.8614, 0.8849], ["O", 0.3656, 0.6824, 0.6488], ["O", 0.2081, 0.122, 0.5312], ["O", 0.4472, 0.3073, 0.865], ["O", 0.3018, 0.9413, 0.7094], ["O", 0.4129, 0.6248, 0.9202], ["Hf", 0.2954, 0.7209, 0.5905], ["O", 0.2648, 0.4758, 0.7432], ["Hf", 0.292, 0.0912, 0.8173], ["Hf", 0.863, 0.3812, 0.9076], ["O", 0.6863, 0.479, 0.7224], ["Hf", 0.6762, 0.1347, 0.6657], ["O", 0.183, 0.6781, 0.8715], ["O", 0.6561, 0.1313, 0.862], ["Ga", 0.9258, 0.9402, 0.7077], ["Hf", 0.7219, 0.1512, 0.9246], ["Hf", 0.1633, 0.8269, 0.8416], ["Hf", 0.7563, 0.5485, 0.611], ["Ga", 0.9581, 0.1641, 0.6474], ["O", 0.8085, 0.1854, 0.6381], ["Ga", 0.6052, 0.4528, 0.7743], ["O", 0.2776, 0.4817, 0.8448], ["O", 0.3508, 0.4066, 0.5103], ["O", 0.863, 0.47, 0.8462], ["O", 0.1292, 0.2181, 0.7289], ["O", 0.0402, 0.4796, 0.5696], ["Hf", 0.0516, 0.8837, 0.6013], ["Hf", 0.2632, 0.3027, 0.7316], ["Hf", 0.6015, 0.6143, 0.9194], ["O", 0.3933, 0.217, 0.6992], ["Hf", 0.0796, 0.6942, 0.6801], ["O", 0.9184, 0.9016, 0.9804], ["Hf", 0.9606, 0.9177, 0.9178], ["O", 0.867, 0.8916, 0.5945], ["O", 0.334, 0.223, 0.7813], ["O", 0.2119, 0.6768, 0.5389], ["O", 0.8612, 0.7874, 0.901], ["O", 0.4602, 0.2826, 0.5753], ["Ga", 0.9156, 0.3974, 0.7964], ["O", 0.1167, 0.5371, 0.6667], ["O", 0.6373, 0.2437, 0.713], ["O", 0.4296, 0.4159, 0.6413], ["O", 0.8793, 0.4002, 0.4963], ["O", 0.5661, 0.459, 0.5516], ["O", 0.3116, 0.0522, 0.942], ["O", 0.6592, 0.4331, 0.6362], ["O", 0.1224, 0.1123, 0.8103], ["O", 0.6614, 0.3457, 0.8132], ["O", 0.7431, 0.9626, 0.6735], ["O", 0.898, 0.4105, 0.9705], ["O", 0.2489, 0.3607, 0.6703], ["Ga", 0.8491, 0.781, 0.5539], ["O", 0.2219, 0.1847, 0.8789], ["O", 0.9799, 0.5844, 0.9029], ["O", 0.634, 0.0528, 0.6087], ["Ga", 0.42, 0.9855, 0.6799], ["O", 0.0137, 0.8913, 0.8507], ["O", 0.6469, 0.1034, 0.7805], ["Ga", 0.9291, 0.3713, 0.5511], ["O", 0.86, 0.2671, 0.7673], ["O", 0.0253, 0.2954, 0.6364], ["Hf", 0.3113, 0.5306, 0.6743], ["O", 0.5415, 0.4889, 0.8825], ["O", 0.5805, 0.8611, 0.7862], ["O", 0.6906, 0.2369, 0.5347], ["O", 0.3634, 0.6955, 0.7946], ["Ga", 0.5157, 0.7169, 0.7816], ["O", 0.3054, 0.886, 0.4906], ["O", 0.0038, 0.9592, 0.7592], ["O", 0.762, 0.5382, 0.9195], ["O", 0.6089, 0.6461, 0.6231], ["O", 0.1485, 0.7304, 0.7878], ["Hf", 0.5685, 0.0057, 0.8283], ["O", 0.081, 0.5396, 0.8122]]}, "definitions": "The barrier for holes is the channel's valence edge less the insulator's, and that for electrons is the insulator's conduction edge less the channel's. By our own rule, the glass's valence edge passes over one filled level for every 20 anions, which in oxides usually puts it 0.2 to 0.7 eV under the highest, and with nitrogen can put it further. Its conduction edge passes over up to as many empty levels that are spread over fewer than ten atoms.", "run_times": ["r²SCAN and HSE06 on the channel's crystal in our DFT code (8 atoms): 118 s on 16 vCPUs (AMD EPYC).", "melt, quench and vibrations of the glass with PET-MAD, 6 runs (114 atoms): 1,248 to 3,515 s each on 4 vCPUs (AMD EPYC, Intel Xeon).", "r²SCAN relaxation of the glass in our DFT code, 6 runs (114 atoms): 141 to 385 s each on 16 vCPUs (AMD EPYC).", "levels of the glass in our DFT code, once with HSE06 and twice with dielectric-dependent PBE0, 6 runs (114 atoms): 635 to 1,113 s each on 16 vCPUs (AMD EPYC, Intel Xeon).", "melt and quench of the insulator on the channel with PET-MAD, 10 runs (251 atoms): 736 to 4,495 s each on 16 vCPUs (AMD EPYC, Intel Xeon).", "r²SCAN relaxation of the stack in our DFT code, 10 runs (251 atoms): 392 to 1,135 s each on 16 vCPUs (AMD EPYC, Intel Xeon)."]}